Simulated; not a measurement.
{"formula": "BaSiF6", "space_group": "R-3m", "property": "large polarons", "method": {"name": "r²SCAN, by Fröhlich's model and Feynman's solution of it, from the band masses, the Born charges and the vibrations at Γ", "program": "dft", "known_error": "In our tests on six simple semiconductors and halides, the electrons' coupling lay within 20% of the value that follows from measurements in five (listed by Devreese, arXiv:cond-mat/0004497) and was half of it in CuCl (whose measured phonon we took from memory), and holes, edges of d or f bands and compounds of Pb, Bi or Po weren't tested."}, "notes": ["Masses are in electron masses, at the polar phonons' energy from each band edge, and α is the Fröhlich coupling. The model leaves out short-range forces, which can trap a carrier whatever its α.", "The remaining notes are on the crystal's structure and ground state.", "The gap of a halide in r²SCAN is typically 25 to 35% too narrow, by our tests."], "caution": "Some of these results are doubtful; see the notes after them.", "structure": {"cell": {"a": 7.199, "c": 6.98}, "sites": [["Ba", "3a", 0, 0, 0], ["Si", "3b", 0, 0, 0.5], ["F", "18h", 0.1099, 0.8901, 0.643]], "relaxed_in": "r²SCAN", "starting_structure": "a measured one from the Crystallography Open Database"}, "values": {"electron_frohlich_coupling": null, "electron_polaron_binding_meV": null, "electron_polaron_mass_m_e": null, "hole_frohlich_coupling": null, "hole_polaron_binding_meV": null, "hole_polaron_mass_m_e": null, "mean_longitudinal_polar_phonon_meV": null}, "ground_state": {"method": "r²SCAN", "program": "dft", "energy_above_hull_meV_per_atom": 0, "magnetic_order": "none"}, "notes_on_the_results": {"notes": ["A vibration at Γ is too near zero to tell whether the crystal would distort. It lies at 24i cm⁻¹, and its kinetic energy is 100% F.", "ε∞ is 2.16. What follows is for the undistorted crystal, and leaves out any vibration that stays imaginary with the long wave's own field. By the others, 1/ε∞ − 1/ε₀, as a mean over directions, is 0.326. The longitudinal polar modes that screen most lie between 22 and 101 meV. One mean stands for them only roughly. Of all this, only ε∞ counts as a value.", "Electrons, at Γ: the conductivity mass is 0.50, and α uses ⟨√m⟩² = 0.50. Summed over the polar modes, α is 4.43, and with a mean phonon of 42 meV the length √(ħ/2mω) is 13.5 Å. The polaron is bound by 198 meV, and its mass is 1.5. None of these numbers for the electrons counts as a value, since the crystal may distort.", "Holes, at Γ: the conductivity mass is 3.3, and α uses ⟨√m⟩² = 3.5. Summed over the polar modes, α is 11.68, and with a mean phonon of 42 meV the length √(ħ/2mω) is 5.1 Å. The polaron is bound by 729 meV, and its mass is 1200. The polaron's binding and mass are unsure, since so strongly coupled a carrier may well trap itself and hop, which a large polaron's model doesn't describe. None of these numbers for the holes counts as a value, since the crystal may distort."]}, "run_times": {"this_property": ["r²SCAN DFPT Γ-point phonons, permittivity and Born charges with their ground state (8 atoms, 100 k-points): 20 s on 16 vCPUs (AMD EPYC).", "r²SCAN single point with band energies (8 atoms, 100 k-points, bands at 56 k-points): 3 s on 4 vCPUs (AMD EPYC).", "Together these used 5.5 vCPU-minutes."]}}